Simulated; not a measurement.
{"formula": "Ba2BiO4", "space_group": "P1", "property": "point defect", "of": {"defect": "Cl on O's site", "site": ["O", "1a", 0.63, 0.6256, 0.1806]}, "method": {"name": "r²SCAN supercell at one k-point, searched from several starting structures in PBEsol, relaxed in VASP, given its energies by single points in our DFT code, corrected for its size, and set against HSE06's band edges", "program": "VASP 6.6.1 for the supercells' structures, with our DFT code for their energies, our DFT code for the band edges and the permittivity, and pydefect 0.10.1 for the correction", "known_error": "Twenty donors' levels were 0.15 eV from measured ones on average, but the seven deeper than 0.1 eV were 0.4 off and the worst 1.4; formation energies were 0.5 eV off for Schottky and Frenkel pairs, nearly all in halides, and a like calculation of neutral oxygen vacancies was 0.8 eV off. All those tests but the oxygen vacancies' had VASP's energies for the supercells, and not our DFT code's. The cells weren't relaxed again in our DFT code, which would usually change the energies only slightly."}, "notes": ["Charges from +1 to −1 were calculated, in a supercell of 112 atoms whose images lie 12.4 Å apart. There, at one mean-value k-point, away from Γ, VASP relaxed eleven defect structures with PBEsol, and then, with r²SCAN, the best at each charge that the defect held. A relaxation stops, often at its first step in the second functional, once it is predicted to gain under 4 meV more in the first or 8 meV in the second, and that gain is counted. One that runs out of steps may have up to 50 meV left. The size correction (after Kumagai and Oba) uses a static permittivity of 20 to 31 by axis. Of three sites it is on the one that is lowest at a charge of +1, by 0.37 and 0.86 eV in PBEsol. Its other charges were started only there, and on another site its levels may differ. Of the 16 sites that O has, only three were calculated.", "Cl₂ and O₂ are taken as no richer than at 1000 K and 1 bar, and all else is at 0 K.", "Only the nearest neighbours are listed, so longer bonds may be left out."], "caution": "Some of these results are doubtful; see the notes after them.", "values": {"host_band_gap_eV": 0.66, "stable_charges": null, "transition_levels": [{"charges": "+1/0", "above_valence_band_eV": null, "below_conduction_band_eV": null}], "formation_energy_with_fermi_level_at_valence_band_top_eV": {"+1": 1.19, "0": null}, "formation_energy_with_fermi_level_in_mid_gap_eV": 1.52, "growth_for_these_energies": {"favours_the_defect": "most", "chemical_potentials_from_elements_at_0_K_eV": {"Cl": -2.58, "O": -1.29}, "in_equilibrium_with": ["solid Ba₃Bi₂O₆ (structure by analogy)", "solid Ba₃BiO₃Cl₃ from the Materials Project"]}}, "structure": {"cell": {"a": 6.223, "b": 6.202, "c": 14.113, "alpha": 102.58, "beta": 102.72, "gamma": 90.15}, "sites": [["Ba", "1a", 0, 0, 0], ["Ba", "1a", 0.0765, 0.5949, 0.2049], ["Ba", "1a", 0.2571, 0.7192, 0.4988], ["Ba", "1a", 0.3608, 0.33, 0.7046], ["Ba", "1a", 0.4715, 0.4784, 0.9981], ["Ba", "1a", 0.6008, 0.0655, 0.2035], ["Ba", "1a", 0.7262, 0.2461, 0.4979], ["Ba", "1a", 0.8286, 0.8477, 0.7054], ["Bi", "1a", 0.1631, 0.1576, 0.3516], ["Bi", "1a", 0.413, 0.9102, 0.8515], ["Bi", "1a", 0.6667, 0.6575, 0.3515], ["Bi", "1a", 0.916, 0.408, 0.8518], ["O", "1a", 0.0535, 0.4441, 0.023], ["O", "1a", 0.0491, 0.0437, 0.1922], ["O", "1a", 0.1678, 0.1463, 0.8376], ["O", "1a", 0.1688, 0.6629, 0.84], ["O", "1a", 0.2688, 0.275, 0.5112], ["O", "1a", 0.3658, 0.8406, 0.6916], ["O", "1a", 0.3941, 0.3863, 0.3307], ["O", "1a", 0.4061, 0.9184, 0.3534], ["O", "1a", 0.4531, -0.003, 0.0111], ["O", "1a", 0.63, 0.6256, 0.1806], ["O", "1a", 0.6601, 0.1586, 0.8648], ["O", "1a", 0.6593, 0.6765, 0.8617], ["O", "1a", 0.7124, 0.6956, 0.5205], ["O", "1a", 0.7844, 0.2838, 0.683], ["O", "1a", 0.9218, 0.398, 0.3492], ["O", "1a", 0.9362, 0.9281, 0.3752]], "relaxed_in": "r²SCAN", "starting_structure": "a guess, made by putting other elements into another crystal's structure, and relaxing or resizing it with learned potentials"}, "ground_state": {"method": "r²SCAN", "program": "our DFT code", "energy_above_hull_meV_per_atom": 0, "magnetic_order": "none"}, "notes_on_the_results": {"notes": ["Aligned by the mean electrostatic potential, HSE06's valence-band top lies 0.31 eV below r²SCAN's, and its conduction-band bottom 0.11 eV above r²SCAN's, whose gap is 0.25 eV with the supercell's settings. These values leave out spin–orbit coupling, which narrows the ground state's gap by 0.06 eV. Unless it is said below, a deep level stays put while those edges move, so its depth changes by that edge's shift.", "The formation energies and levels are from single points in our DFT code with r²SCAN, at the same k-point, on the structures that VASP relaxed: the perfect cell's and the defect's at charges of +1, 0 and −1. The elements' energies are our DFT code's too, as the chemical potentials are. The structures, the spins and the orbitals that decide which states count are VASP's. So are r²SCAN's own gap and band edges above.", "The level (+1/0) isn't settled: at a charge of 0, not every starting structure settled in the search for a distortion that traps its electron. Whatever that state's energy, the charges +1 and −1 cross 0.57 eV above the valence-band top and 0.10 eV below the conduction-band bottom, so the donor level is at least that deep.", "At a charge of +1, it has 3 Ba at 2.77 to 3.15 Å, 1 Bi at 2.82 Å and 2 O at 3.33 Å, where O had 1 Bi at 2.34 Å, 3 Ba at 2.51 to 2.74 Å and 2 O at 3.24 to 3.40 Å. At a charge of −1, it has 5 Ba at 2.79 to 3.34 Å, 1 Bi at 2.88 Å and 3 O at 3.23 to 3.37 Å, where O had 1 Bi at 2.34 Å, 3 Ba at 2.51 to 2.74 Å and 3 O at 3.24 to 3.40 Å, and lies 0.3 Å off the site, and one O atom has moved 1.0 Å away from the defect's site.", "Not every starting structure settled in the search for a distortion that traps an electron at a charge of +1, so a lower state at a charge of 0 may have been missed.", "These further numbers aren't settled. A state at a charge of 0 isn't counted, since a carrier might trap itself more deeply. If it is counted, then by r²SCAN's own states, at +1, 0 and −1, (+1/0) lies 0.13 eV below the conduction-band bottom, and (0/−1) lies 0.07 eV below the conduction-band bottom.", "Whether a charge more negative than 0 is stable isn't known, since that turns on an energy that this method can't give.", "These numbers aren't settled, and are only for information. The charges that came out stable are +1 and −1. With the Fermi level at the valence-band top, the formation energy came out at 1.85 eV or less at a charge of 0 and 2.33 eV at −1. A bound isn't a run's energy, but that of the next charge with a weakly bound carrier added. Counted from the valence-band top, the runs put the level (+1/−1) at 0.57 eV.", "The remaining notes are on the crystal's structure and ground state.", "In r²SCAN, a gap as narrow as this crystal's is often half the real one, or less."]}, "run_times": {"this_property": ["Our DFT code, r²SCAN single point (28 atoms, 24 k-points): 12 s on 16 vCPUs (AMD EPYC).", "Our DFT code, r²SCAN single point, 4 runs (112 atoms, 1 k-point): from 72 s (charged cell) to 2.8 min (spin-polarised) on 4 vCPUs (Intel Xeon), summing to 7.3 min.", "Our DFT code, HSE06 single point with band energies (28 atoms, 32 k-points, bands at 4 k-points): 8.2 min on 32 vCPUs (AMD EPYC).", "Our DFT code, r²SCAN single point with band energies (28 atoms, 50 k-points, bands at 4 k-points): 29 s on 16 vCPUs (AMD EPYC).", "Our DFT code, r²SCAN DFPT Γ-point phonons, permittivity and Born charges with their ground state (28 atoms, 50 k-points, 147-point k-mesh for the density and further k-points of its own for the field's response): 24 min on 16 vCPUs (AMD EPYC).", "pydefect, finite-size charge corrections, 10 runs: 2 to 4 s each on 4 vCPUs (AMD EPYC), summing to 28 s.", "Its runs, timed or not, include those on the perfect crystal, and any on an element, but not those behind its hull of competing phases."]}}